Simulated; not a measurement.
{"formula": "LaRh2Sn4", "space_group": "Pnma", "property": "Bader charges", "method": {"name": "r²SCAN, with Bader's analysis of the density", "program": "our DFT code", "known_error": "In our tests on over 100 crystals, our DFT code's and VASP's mean charges of an element differed by 0.01 e in the median, and by about 0.3 e at most, in perchlorates, where our DFT code's match a calculation with all the electrons."}, "notes": ["Sites are numbered by element in the order of the structure's list, and are given only where an element's atoms differ by 0.05 e or more.", "A Bader charge is not an oxidation state: in a salt it's usually smaller, and in an alloy it also counts how the atoms share the space.", "Our own script averages the atoms' charges, and gives any maximum of the density on a bond between two like atoms of a non-metal or metalloid to those atoms.", "Electrons between the atoms, as in an electride, count as an atom's unless the density has a maximum there.", "The values leave out spin–orbit coupling."], "values": {"mean_charges_e": {"La": 1.4, "Rh": -1.03, "Sn": 0.16}, "charges_of_unlike_sites_e": {"Sn1": 0.46, "Sn2": 0.03, "Sn3": 0.14, "Sn4": 0.03}, "mean_basin_volumes_Å3": {"La": 21.8, "Rh": 21.3, "Sn": 22.0}}, "structure": {"cell": {"a": 18.62, "b": 4.544, "c": 7.204}, "sites": [["La", "4c", 0.1413, 0.25, 0.0002], ["Rh", "4c", 0.2122, 0.25, 0.5149], ["Rh", "4c", 0.4663, 0.25, 0.7525], ["Sn", "4c", 0.0673, 0.25, 0.478], ["Sn", "4c", 0.3039, 0.25, 0.2199], ["Sn", "4c", 0.3183, 0.25, 0.804], ["Sn", "4c", 0.4691, 0.25, 0.3648]], "relaxed_in": "r²SCAN", "starting_structure": "a calculated one from the Materials Project"}, "ground_state": {"method": "r²SCAN", "program": "our DFT code", "energy_above_hull_meV_per_atom": 0, "magnetic_order": "none"}, "run_times": {"this_property": ["Our DFT code, r²SCAN single point with Bader charges (28 atoms, 140 k-points): 53 s on 16 vCPUs (AMD EPYC)."]}}